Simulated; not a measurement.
{"material": "amorphous SiO₂/largely crystalline HfO₂ with an oxide layer of 50% Be and 50% Zr", "family": "dipole layers between amorphous silica and largely crystalline hafnia", "design": {"dopant": "Zr", "codopant": "Be", "share": 50}, "added_cations_1e14_per_cm2": {"Be": 3.63, "Zr": 3.63}, "method": "Learned potentials made this structure. NEP89 quenched the two films, and PET-MAD relaxed them, and then, with every mass set to 25 u, melted the middle of the stack at 5000 K, held it at 3200 K for 4.5 ps, cooled it to 1400 K in 9 ps and then to 100 K, and relaxed it. r²SCAN at 500 eV (PAW, Γ point, dipole correction) then relaxed it for up to 12 steps, towards 0.12 eV/Å. Atoms tagged 0 stayed where the potentials put them, and those tagged 2 moved as one body. The undoped stacks' and crystalline oxides' values were calculated beforehand in the DFT code, with the same PAW files. A threshold shift is the vacuum step of a blank, which is the same stack with a layer of HfO₂, less this stack's.", "check_against_measurements": "This method missed its check: for six elements, differences between mean shifts were 0.32 V off, where 0.25 was allowed and predicting no change gives 0.44. That supports a large change's direction, and not its size. The other quantities are unchecked. No measured shift was compared for Be. No measured shift was compared for Zr.", "limits": "There is no silicon channel, gate metal or fixed charge, and the layer was put at the interface by hand. The potentials have no explicit long-range electrostatics. PET-MAD's energies favour large dipoles more than r²SCAN's do, so it probably exaggerates differences between layers. The slab's free faces can set its gap. The melt's height is fixed by an assumed volume for each oxide, which the added thickness mostly repeats.", "note": "This is one small glass. Its step scatters from glass to glass by 0.6 to 1.2 V, depending on the layer, so only the mean of many is a prediction. A state's shares are as the DFT code divides it among the atoms, and another division would give other shares.", "zero_of_the_shifts": "The blank only adds HfO₂ to HfO₂, which should shift nothing, yet its vacuum step lies 0.26 ± 0.05 V from that of the stack with no layer, for an unknown cause. So the zero of these shifts is unsure by about that much, and those from the blank were mostly more negative than the measured ones.", "threshold_shift_of_all_cells_V": {"mean": 0.034, "standard_error": 0.067, "cells": 128, "mean_from_the_stack_with_no_layer": 0.299}, "r2SCAN": {"vacuum_step_hafnia_less_silica_eV": -1.83, "slab_gap_eV": 3.864, "highest_filled_state_shares": {"O": 0.94, "Si": 0.0, "Hf": 0.06, "Zr": 0.0, "Be": 0.0}, "lowest_empty_state_shares": {"O": 0.42, "Si": 0.01, "Hf": 0.31, "Zr": 0.25, "Be": 0.01}, "threshold_shift_V": 0.17, "largest_force_left_eV_per_angstrom": 0.117, "dopants": {"Be": {"effective_coordination_number": 3.11, "oxygen_bond_angstrom": 1.576, "share_of_its_oxygens_on_Si": 0.58, "share_of_its_oxygens_on_Hf": 0.58}, "Zr": {"effective_coordination_number": 5.22, "oxygen_bond_angstrom": 2.076, "share_of_its_oxygens_on_Si": 0.48, "share_of_its_oxygens_on_Hf": 0.57}}, "Si_O_Si_bridges": 39, "oxygens_on_one_Si": 18, "O_O_bonds": 0}, "structure_from_the_learned_potentials": {"cell_angstrom": [10.5, 10.5, 28.0], "elements": "O O O O O O Si O O O O Si O Si O O O O O O Si Si O O O Si O O Si Si O O Si O O O Si Si O O O Si O Si O Si O O O O O Si Si Si O O Si Si O Si O Si O Si O O O Si O O O Si O Hf Hf O O Hf O Hf Hf O O Hf O O Hf O O O O O Hf Hf Hf O O O O O O Hf O Hf O O O Hf O Hf O Hf Hf Hf O O Hf O O O O O O Hf O O O O O O O O Hf O O O Hf Hf O O Hf Hf O O O O O O Zr Be Be O O O Zr O O Be O O Be Zr Zr O", "tags": "01110010100100101010101110010100001011001011010001100111001001001101110112221122112222222111111122212222122211122111112121111222112112212122211111111111111111111111", "positions_angstrom": [[5.513, 0.102, 5.391], [9.626, 0.925, 9.827], [7.633, 4.844, 11.123], [6.268, 7.353, 10.315], [1.048, 9.253, 6.154], [4.401, 6.578, 8.279], [4.361, 3.667, 9.528], [0.268, 1.223, 5.35], [7.692, 1.222, 11.865], [9.171, 1.807, 7.336], [7.974, 6.078, 5.222], [6.642, 7.79, 11.833], [6.774, 4.021, 6.2], [9.333, 6.546, 7.963], [9.869, 2.112, 12.402], [2.059, 8.61, 8.468], [8.186, 7.281, 11.997], [5.366, 3.629, 8.281], [9.214, 6.508, 9.584], [2.837, 3.448, 8.841], [5.101, 7.686, 9.23], [8.251, 4.642, 6.0], [4.576, 4.975, 10.475], [0.048, 9.728, 16.971], [5.663, 7.115, 12.929], [6.03, 10.327, 8.405], [4.247, 4.987, 6.237], [6.259, 0.167, 9.946], [10.263, 1.562, 8.488], [2.368, 8.565, 10.037], [8.074, 7.434, 7.408], [4.642, 2.486, 5.982], [9.298, 1.867, 5.716], [9.106, 3.44, 5.278], [1.649, 2.747, 11.235], [2.879, 0.58, 5.89], [6.346, 0.331, 11.546], [1.153, 6.019, 11.188], [4.71, 0.629, 7.864], [7.489, 8.835, 5.295], [3.51, 1.532, 14.936], [4.408, 0.924, 6.274], [1.347, 7.483, 10.625], [1.932, 9.689, 12.674], [7.22, 0.104, 7.351], [5.14, 7.162, 14.483], [5.75, 8.758, 8.168], [9.016, 5.047, 7.389], [2.831, 7.26, 6.334], [10.153, 5.896, 11.906], [2.103, 9.796, 11.061], [1.318, 0.357, 6.27], [1.547, 7.996, 7.06], [1.512, 3.504, 9.773], [3.541, 6.762, 14.482], [1.192, 5.063, 9.931], [7.268, 7.373, 5.975], [4.265, 6.544, 6.657], [7.856, 9.907, 16.82], [5.257, 3.793, 6.669], [1.049, 0.831, 7.807], [9.253, 9.669, 15.934], [5.643, 7.14, 6.015], [7.098, 10.354, 5.739], [5.163, 0.801, 12.524], [3.951, 8.3, 10.191], [0.276, 7.023, 7.343], [0.998, 2.17, 12.622], [2.162, 5.61, 12.313], [0.265, 3.02, 8.933], [8.124, 0.929, 5.078], [8.695, 6.021, 11.048], [5.074, 0.228, 16.735], [0.483, 1.929, 22.492], [0.484, 7.184, 22.49], [5.736, 3.082, 22.913], [3.563, 5.681, 17.836], [7.33, 5.986, 18.772], [9.238, 8.333, 22.915], [9.235, 9.769, 21.386], [4.531, 3.973, 17.842], [2.18, 8.276, 15.878], [2.229, 8.331, 22.916], [7.483, 7.185, 22.495], [7.483, 0.679, 20.905], [3.983, 0.679, 20.903], [2.234, 4.518, 21.393], [5.734, 8.333, 22.922], [9.234, 5.891, 22.863], [6.649, 1.004, 14.854], [3.079, 2.508, 17.989], [9.229, 10.372, 19.322], [6.137, 8.991, 17.258], [2.155, 2.258, 16.142], [9.398, 3.604, 17.572], [8.771, 5.569, 14.384], [7.487, 3.406, 21.098], [3.984, 5.931, 20.908], [0.487, 5.922, 20.91], [5.528, 9.772, 19.056], [0.485, 3.396, 21.101], [3.983, 7.182, 22.494], [5.731, 0.641, 22.86], [2.233, 9.766, 21.385], [5.83, 4.64, 19.242], [0.484, 8.646, 21.092], [2.236, 5.889, 22.864], [5.735, 4.522, 21.389], [7.971, 5.015, 17.113], [6.683, 1.728, 16.886], [5.378, 8.622, 15.231], [5.733, 9.77, 21.391], [9.238, 4.52, 21.392], [10.491, 6.449, 18.962], [6.1, 7.197, 17.906], [9.198, 4.652, 19.318], [2.762, 4.738, 13.952], [9.376, 0.365, 14.858], [2.232, 3.078, 22.921], [5.916, 6.052, 15.301], [3.984, 3.404, 21.104], [0.437, 5.122, 17.468], [2.244, 10.19, 19.338], [3.999, 0.629, 18.553], [8.828, 7.356, 18.798], [9.233, 0.639, 22.859], [3.985, 8.653, 21.106], [0.483, 0.672, 20.907], [5.031, 2.604, 10.597], [8.179, 2.055, 18.342], [7.483, 5.932, 20.911], [1.418, 3.066, 13.932], [7.26, 4.636, 15.182], [9.234, 3.081, 22.918], [5.732, 5.891, 22.863], [1.079, 5.981, 14.85], [7.484, 1.935, 22.488], [2.086, 6.311, 16.71], [7.483, 8.653, 21.104], [2.232, 0.636, 22.857], [3.983, 1.931, 22.489], [10.094, 6.903, 13.976], [2.816, 4.165, 15.953], [1.397, 0.659, 13.049], [2.279, 0.302, 17.013], [3.288, 9.37, 13.569], [5.479, 2.032, 18.51], [7.133, 3.464, 13.517], [4.77, 0.18, 14.407], [2.53, 8.108, 14.376], [8.135, 0.958, 19.453], [4.497, 4.204, 13.3], [6.69, 9.351, 12.135], [0.393, 2.175, 17.442], [5.797, 3.994, 11.821], [1.413, 7.475, 18.192], [8.399, 2.836, 15.822], [1.6, 9.447, 16.607], [9.296, 8.229, 15.217], [1.119, 8.403, 13.305], [9.11, 1.412, 11.147], [0.538, 0.464, 18.608], [8.274, 1.803, 13.93], [5.797, 3.446, 16.35]]}, "structure_after_r2SCAN": {"cell_angstrom": [10.5, 10.5, 28.0], "elements": "O O O O O O Si O O O O Si O Si O O O O O O Si Si O O O Si O O Si Si O O Si O O O Si Si O O O Si O Si O Si O O O O O Si Si Si O O Si Si O Si O Si O Si O O O Si O O O Si O Hf Hf O O Hf O Hf Hf O O Hf O O Hf O O O O O Hf Hf Hf O O O O O O Hf O Hf O O O Hf O Hf O Hf Hf Hf O O Hf O O O O O O Hf O O O O O O O O Hf O O O Hf Hf O O Hf Hf O O O O O O Zr Be Be O O O Zr O O Be O O Be Zr Zr O", "tags": "01110010100100101010101110010100001011001011010001100111001001001101110112221122112222222111111122212222122211122111112121111222112112212122211111111111111111111111", "positions_angstrom": [[5.513, 0.102, 5.391], [9.656, 0.909, 9.828], [7.638, 4.929, 11.086], [6.278, 7.385, 10.302], [1.048, 9.253, 6.154], [4.401, 6.578, 8.279], [4.349, 3.692, 9.514], [0.268, 1.223, 5.35], [7.736, 1.281, 11.815], [9.171, 1.807, 7.336], [7.974, 6.078, 5.222], [6.692, 7.863, 11.791], [6.774, 4.021, 6.2], [9.333, 6.546, 7.963], [9.891, 2.24, 12.329], [2.059, 8.61, 8.468], [8.242, 7.369, 11.944], [5.366, 3.629, 8.281], [9.237, 6.555, 9.571], [2.837, 3.448, 8.841], [5.091, 7.692, 9.228], [8.251, 4.642, 6.0], [4.556, 5.03, 10.423], [0.078, 9.882, 16.835], [5.741, 7.181, 12.9], [6.03, 10.327, 8.405], [4.247, 4.987, 6.237], [6.284, 0.218, 9.922], [10.263, 1.562, 8.488], [2.368, 8.618, 10.027], [8.074, 7.434, 7.408], [4.642, 2.486, 5.982], [9.298, 1.867, 5.716], [9.106, 3.44, 5.278], [1.678, 2.89, 11.217], [2.879, 0.58, 5.89], [6.39, 0.397, 11.509], [1.152, 6.08, 11.094], [4.71, 0.629, 7.864], [7.489, 8.835, 5.295], [3.562, 1.725, 14.825], [4.408, 0.924, 6.274], [1.305, 7.582, 10.629], [1.958, 9.83, 12.594], [7.22, 0.104, 7.351], [5.166, 7.295, 14.428], [5.75, 8.758, 8.168], [9.016, 5.047, 7.389], [2.831, 7.26, 6.334], [10.179, 5.92, 11.86], [2.118, 9.905, 10.98], [1.318, 0.357, 6.27], [1.547, 7.996, 7.06], [1.501, 3.572, 9.728], [3.561, 6.921, 14.373], [1.181, 5.145, 9.816], [7.268, 7.373, 5.975], [4.265, 6.544, 6.657], [7.894, 10.082, 16.698], [5.257, 3.793, 6.669], [1.049, 0.831, 7.807], [9.28, 9.826, 15.812], [5.643, 7.14, 6.015], [7.098, 10.354, 5.739], [5.204, 0.879, 12.465], [3.943, 8.308, 10.197], [0.276, 7.023, 7.343], [1.008, 2.304, 12.579], [2.202, 5.659, 12.175], [0.247, 3.03, 8.939], [8.124, 0.929, 5.078], [8.721, 6.078, 11.026], [5.09, 0.389, 16.62], [0.51, 2.156, 22.319], [0.51, 7.411, 22.318], [5.763, 3.309, 22.741], [3.564, 5.846, 17.761], [7.349, 6.185, 18.605], [9.264, 8.56, 22.742], [9.261, 9.996, 21.214], [4.54, 4.148, 17.705], [2.234, 8.451, 15.769], [2.255, 8.558, 22.744], [7.51, 7.412, 22.322], [7.51, 0.907, 20.733], [4.009, 0.906, 20.731], [2.26, 4.745, 21.221], [5.76, 8.56, 22.75], [9.26, 6.118, 22.691], [6.675, 1.144, 14.761], [3.103, 2.676, 17.862], [9.256, 10.588, 19.157], [6.177, 9.175, 17.156], [2.172, 2.439, 15.999], [9.423, 3.811, 17.411], [8.773, 5.736, 14.301], [7.514, 3.633, 20.926], [4.01, 6.158, 20.736], [0.513, 6.149, 20.738], [5.582, 9.988, 18.933], [0.512, 3.624, 20.928], [4.01, 7.409, 22.322], [5.757, 0.869, 22.688], [2.259, 9.994, 21.212], [5.865, 4.835, 19.074], [0.51, 8.873, 20.919], [2.263, 6.116, 22.692], [5.762, 4.749, 21.216], [7.982, 5.199, 16.96], [6.707, 1.906, 16.77], [5.414, 8.767, 15.133], [5.76, 9.997, 21.218], [9.264, 4.747, 21.22], [10.5, 6.653, 18.788], [6.086, 7.392, 17.796], [9.221, 4.859, 19.153], [2.795, 4.908, 13.862], [9.416, 0.531, 14.75], [2.258, 3.306, 22.749], [5.892, 6.191, 15.294], [4.011, 3.632, 20.932], [0.45, 5.321, 17.301], [2.264, 10.378, 19.17], [4.021, 0.823, 18.41], [8.846, 7.567, 18.592], [9.259, 0.866, 22.686], [4.011, 8.88, 20.933], [0.509, 0.9, 20.734], [5.021, 2.661, 10.604], [8.206, 2.269, 18.203], [7.509, 6.159, 20.738], [1.426, 3.207, 13.885], [7.245, 4.793, 15.057], [9.26, 3.308, 22.746], [5.758, 6.118, 22.69], [1.108, 6.152, 14.728], [7.51, 2.163, 22.315], [2.126, 6.487, 16.602], [7.509, 8.88, 20.931], [2.259, 0.864, 22.684], [4.009, 2.159, 22.317], [10.107, 7.047, 13.866], [2.857, 4.346, 15.857], [1.428, 0.796, 12.982], [2.281, 0.49, 16.846], [3.317, 9.514, 13.473], [5.51, 2.212, 18.386], [7.144, 3.592, 13.418], [4.783, 0.323, 14.345], [2.552, 8.259, 14.271], [8.164, 1.169, 19.297], [4.549, 4.388, 13.267], [6.736, 9.42, 12.096], [0.408, 2.37, 17.275], [5.794, 4.096, 11.763], [1.441, 7.667, 18.062], [8.42, 3.014, 15.689], [1.625, 9.622, 16.469], [9.306, 8.395, 15.082], [1.147, 8.55, 13.231], [9.144, 1.465, 11.116], [0.565, 0.662, 18.439], [8.285, 1.949, 13.832], [5.818, 3.599, 16.221]]}, "run_times": ["melt and quench of 2 cells with the learned potential PET-MAD, 64 runs (164 atoms): 2,131 to 5,766 s each on 4 vCPUs (AMD EPYC, Intel Xeon).", "r²SCAN relaxation, 128 runs (164 atoms): 101 to 643 s each on 16 vCPUs (AMD EPYC, Intel Xeon).", "HSE06 single point, 4 runs (164 atoms): 531 to 794 s each on 16 vCPUs (AMD EPYC, Intel Xeon)."]}